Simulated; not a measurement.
{"formula": "Ba2IrPdGa6", "space_group": "R-3m", "property": "orbital make-up of the electronic states", "method": {"name": "r²SCAN, with Löwdin's projections of the states", "program": "our DFT code", "known_error": "In our tests on 61 crystals, our DFT code and VASP agreed within 0.05 eV on a centre and 1 point on a share nine times in ten, but another choice of orbitals often changes a share by 10 to 60% of itself, and typically moves a centre by 0.1 eV, or by 0.3 for an early metal's d and 0.7 for a metal's p."}, "notes": ["Our DFT code projects the states on free atoms' orbitals, made orthogonal by Löwdin's method, and our own script averages over energy, so counts and shares are approximate.", "A shell's centre is the mean energy of the middle 80% of its filled states, over all its element's atoms, and its marks are the means around their 10% and 90% points. Its count includes its share of the bonds, so a formally empty shell has one too.", "Energies are from the Fermi level, and states are counted down to −12 eV, or −17 for Ba 5p, Ga 4s and Ga 4p. A shell may have gaps between its marks, so its centre is a mean and needn't be a level. Weight in a distant band can pull a mark far out, and the centre too.", "Densities of states are of both spins, and are converged to about 5%, except beside narrow peaks and in dips. Those at the Fermi level are averaged over about 0.1 eV, so beside a steep edge they take in its tail.", "The rest of the states lies in shells that aren't named, such as most elements' outer s, or in no orbital, as between the atoms. Most metals' empty p shells aren't projected on, so their neighbours' counts and shares take in part of that weight.", "The empty d shell of Ba is projected on for the shares, and not for the counts.", "The d shell of Ba is wide enough to take in part of the neighbours' states, so its weight at the Fermi level can be too high.", "These states are calculated without spin–orbit coupling, which would split Ba 5p and Ir 5d."], "structure": {"cell": {"a": 6.605, "c": 17.768}, "sites": [["Ba", "6c", 0, 0, 0.207], ["Ir", "3a", 0, 0, 0], ["Pd", "3b", 0, 0, 0.5], ["Ga", "18h", 0.1346, 0.8654, 0.6145]], "relaxed_in": "r²SCAN", "starting_structure": "a calculated one from the Alexandria database"}, "values": {"filled_shells": {"Ba 5p": {"electrons_per_atom": 5.9, "centre_eV": -13.97, "lower_mark_eV": -14.2, "upper_mark_eV": -13.3}, "Ir 5d": {"electrons_per_atom": 8.1, "centre_eV": -3.14, "lower_mark_eV": -5.3, "upper_mark_eV": -1.1}, "Pd 4d": {"electrons_per_atom": 9.3, "centre_eV": -3.65, "lower_mark_eV": -5.2, "upper_mark_eV": -2.4}, "Ga 4s": {"electrons_per_atom": 1.2, "centre_eV": -6.56, "lower_mark_eV": -9.4, "upper_mark_eV": -2.5}, "Ga 4p": {"electrons_per_atom": 2.3, "centre_eV": -3.19, "lower_mark_eV": -8.4, "upper_mark_eV": -0.5}}, "states_at_the_fermi_level_per_eV_per_atom": 0.47, "mean_states_per_eV_per_atom_in_ranges_from_the_fermi_level": {"−1.5 to 0 eV": 0.47, "−0.3 to 0 eV": 0.43, "0 to 0.3 eV": 0.34, "0 to 1.5 eV": 0.34}, "shares_at_the_fermi_level_percent": {"Ga 4p": 53, "Ir 5d": 18, "Ba 5d": 14, "Ga 4s": 6, "Pd 4d": 4, "the rest": 6}, "states_at_the_fermi_level_per_eV_per_atom_of_its_element": {"Ba 5d": 0.32, "Ir 5d": 0.82, "Pd 4d": 0.18, "Ga 4s": 0.045, "Ga 4p": 0.42}}, "ground_state": {"method": "r²SCAN", "program": "our DFT code", "energy_above_hull_meV_per_atom": 32, "magnetic_order": "none"}, "notes_on_the_results": {"notes": ["Within 1.5 eV of the Fermi level the density of states, per eV and atom and averaged over about 0.1 eV, is highest (0.64) at −0.60 eV. It stays above half of that from −0.93 to +0.18 eV. Within 1.5 eV of the Fermi level it is lowest (0.23) at +0.30 eV."]}, "run_times": {"this_property": ["Our DFT code, r²SCAN single point with density of states, 2 runs (10 atoms, 7×7×7 k-mesh, 12×12×12 k-mesh for the density of states): 21 to 26 s each on 16 vCPUs (AMD EPYC).", "Of these, the runs added for the analysis of the shells (methods run: r²SCAN) used 5.6 vCPU-minutes.", "Of these, the runs added for the analysis of the Fermi level (methods run: r²SCAN) used 6.9 vCPU-minutes.", "A calculation may also rest on runs that weren't added for it."]}}